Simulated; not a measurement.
{"formula": "BaAg4Ga2", "space_group": "Cmmm", "property": "plasma frequency and Fermi velocity", "method": {"name": "r²SCAN", "program": "The DFT code and BoltzTraP2 26.3.1", "known_error": "In our tests on 28 metals, its plasma frequencies missed the measured ones by 13% in the median and were mostly too high, most of all in the magnets Fe and FeSn, at 1.7 and 2.6 times the measured."}, "notes": ["BoltzTraP2 interpolated the bands from 602 irreducible k-points. The sums over the Fermi surface are at 300 K, without spin–orbit coupling. The plasma frequency is Drude's, unscreened. All electrons are taken to have one mean free path λ, which isn't calculated. Correlations that make electrons heavier are left out."], "values": {"plasma_frequency_eV": 4.93, "rms_fermi_velocity_1e5_m_per_s": 7.46, "resistivity_times_mean_free_path_1e-16_ohm_m2": 16.4, "lowest_plasma_frequency_eV": 4.63, "highest_plasma_frequency_eV": 5.21, "resistivity_times_mean_free_path_along_best_axis_1e-16_ohm_m2": 16.0, "resistivity_times_mean_free_path_along_worst_axis_1e-16_ohm_m2": 16.7}, "structure": {"cell": {"a": 4.707, "b": 13.682, "c": 4.726}, "sites": [["Ba", "2a", 0, 0, 0], ["Ag", "4i", 0, 0.3105, 0], ["Ag", "4j", 0, 0.1907, 0.5], ["Ga", "4j", 0, 0.4021, 0.5]], "relaxed_in": "r²SCAN", "starting_structure": "a calculated one from the Alexandria database"}, "ground_state": {"method": "r²SCAN", "program": "dft", "energy_above_hull_meV_per_atom": 25, "magnetic_order": "none"}, "notes_on_the_results": {"notes": ["The plasma frequency is 5.21 eV along b, 4.94 along c and 4.63 along a, with a root mean square of 4.93. On their own k-mesh, these sums have 0.36 states per eV and atom at the Fermi level.", "The resistivity times λ is 16.0 × 10⁻¹⁶ Ω m² along c, 16.4 along b and 16.7 along a, with a harmonic mean of 16.4."]}, "run_times": {"this_property": ["r²SCAN single point with band energies (7 atoms, 288 k-points, bands at 99 k-points): 26 s on 4 vCPUs (AMD EPYC).", "r²SCAN single point with band energies, 4 runs (7 atoms, 288 k-points): from 14 s (bands at 240 k-points) to 15 s (bands at 320 k-points) on 16 vCPUs (AMD EPYC), summing to 57 s.", "BoltzTraP2, band interpolation and Boltzmann transport, 3 runs (7 atoms, 6 bands): from 9 s (99 irreducible k-points) to 16 s (602 irreducible k-points) on 4 vCPUs (AMD EPYC), summing to 38 s.", "Together these used 19 vCPU-minutes."]}}